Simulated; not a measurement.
{"formula": "Ba2GeTe4", "space_group": "Ama2", "property": "electronic permittivity and Born charges", "method": {"name": "HSE06 perturbation theory, with the ions held, on the structure from r²SCAN+rVV10", "program": "dft", "known_error": "In our tests of HSE06 on 19 crystals without moments, the electronic permittivity was typically 2% from the measured one, and at worst 35% too low."}, "notes": ["The indices and the reflectance, at normal incidence, hold well below the gap and above the vibrations, and the polarisability is by Clausius and Mossotti's relation. A single permittivity is a mean over directions, and the single index and the reflectance follow from the mean electronic permittivity. The principal indices are listed lowest first, and the birefringence is their spread.", "Tensors have x along a and y in the plane of a and b, and a Born tensor is that of the atom at its site's listed position, with a row for each direction of the field. An element's sites are numbered in the structure's order.", "The structure's stability wasn't tested in HSE06.", "The values leave out spin–orbit coupling.", "The remaining notes are on the crystal's structure and ground state.", "Without spin–orbit coupling, a narrow gap in r²SCAN+rVV10 of a compound of Sb, Te, Hg or Tl can be too wide as well as too narrow.", "With spin–orbit coupling a gap in r²SCAN+rVV10 is usually too narrow, so it needn't be nearer the real one than the gap without."], "caution": "Some of these results are doubtful; see the notes after them.", "structure": {"cell": {"a": 11.383, "b": 11.529, "c": 8.26}, "sites": [["Ba", "4a", 0, 0, 0], ["Ba", "4b", 0.25, 0.1984, 0.4372], ["Ge", "4b", 0.25, 0.2781, 0.9632], ["Te", "4b", 0.25, 0.0798, 0.8104], ["Te", "4b", 0.25, 0.4317, 0.7321], ["Te", "8c", 0.0583, 0.2922, 0.1345]], "relaxed_in": "r²SCAN+rVV10", "starting_structure": "a calculated one, made by putting other elements into a structure from the Materials Project or the Crystallography Open Database and relaxing it with the learned potential PET-OMat"}, "values": {"electronic_permittivity": 6.75, "refractive_index": 2.6, "principal_refractive_indices": [2.532, 2.615, 2.644], "birefringence": 0.113, "reflectance_below_the_gap": 0.197, "electronic_polarisability_Å3_per_formula_unit": 42.5, "electronic_permittivity_tensor": [[6.84, 0, 0], [0, 6.41, 0], [0, 0, 6.99]], "born_charges_e": [{"site": "Ba1", "mean": 2.64, "tensor": [[2.9, 0.44, 0], [0.06, 2.67, 0], [0, 0, 2.34]]}, {"site": "Ba2", "mean": 2.74, "tensor": [[2.44, 0, 0], [0, 2.41, 0.28], [0, -0.17, 3.37]]}, {"site": "Ge", "mean": 2.37, "tensor": [[2.3, 0, 0], [0, 2.26, 0.07], [0, -0.24, 2.55]]}, {"site": "Te1", "mean": -2.16, "tensor": [[-2.09, 0, 0], [0, -1.92, 0.42], [0, 0.49, -2.47]]}, {"site": "Te2", "mean": -1.88, "tensor": [[-1.69, 0, 0], [0, -2.2, -0.11], [0, -0.01, -1.74]]}, {"site": "Te3", "mean": -1.86, "tensor": [[-1.93, -0.11, -0.14], [-0.14, -1.61, -0.27], [-0.16, -0.18, -2.02]]}]}, "ground_state": {"method": "r²SCAN+rVV10", "program": "dft", "energy_above_hull_meV_per_atom": 37, "magnetic_order": "none"}, "notes_on_the_results": {"notes": ["Those differ slightly, which adds to the error of any difference between the runs, and can by itself fail a check.", "The field's k-mesh was a little too coarse. So HSE06's response is corrected by two thirds of the change that r²SCAN shows from that mesh to a converged one, since HSE06's electronic permittivity changed by about that share in our tests. Uncorrected, the mean electronic permittivity is 6.58.", "Where the gap without exact exchange is narrow or closed, as it is here, HSE06's electronic permittivity can be far off."]}, "run_times": {"this_property": ["HSE06 single point (14 atoms, 18 k-points): 44 s on 16 vCPUs (Intel Xeon).", "HSE06 DFPT permittivity and Born charges with their ground state (14 atoms, 18 k-points): 20 min on 32 vCPUs (Intel Xeon).", "r²SCAN DFPT permittivity and Born charges with their ground state (14 atoms, 18 k-points): 3.6 min on 16 vCPUs (Intel Xeon).", "r²SCAN DFPT permittivity and Born charges with their ground state (14 atoms, 48 k-points, further k-points of its own for the field's response): 96 s on 16 vCPUs (Intel Xeon).", "Together these used 12 vCPU-hours."]}}